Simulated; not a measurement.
{"formula": "C14H32N2O8P2", "space_group": "P-1", "property": "refractive index and optical absorption", "method": {"name": "r²SCAN+rVV10 by independent particles, moved to HSE06's gap, without excitons, local fields, phonons or spin–orbit coupling", "program": "dft", "known_error": "In our tests on three crystals of molecules or rare-gas atoms the refractive index was 6 to 9% too high, partly because their relaxed cells are denser than the measured ones."}, "notes": ["Local fields, which are strong in a molecule or a molecular ion, would lower the index most along its bonds, and can halve the birefringence, though they hardly changed a carbonate's.", "The onsets rest on HSE06's gap, which is too narrow in such crystals, and leave out excitons, which lower a real edge and so take back much of that error, or reverse it. In our two tests, that gap lay 0.3 and 0.4 eV above the measured edge of absorption.", "Coordinates of k are in the reciprocal axes of the conventional cell.", "The remaining notes are on the crystal's structure and ground state.", "In a crystal of molecules, the gap in r²SCAN+rVV10 was typically 35 to 45% narrower than by G₀W₀ in our tests."], "structure": {"cell": {"a": 8.284, "b": 8.538, "c": 8.462, "alpha": 106.85, "beta": 114.37, "gamma": 96.17}, "sites": [["C", "2i", -0.0039, 0.3701, 0.2459], ["C", "2i", 0.0421, 0.5495, 0.2586], ["C", "2i", 0.0967, 0.1878, 0.409], ["C", "2i", 0.2474, 0.1842, 0.5837], ["C", "2i", 0.2638, 0.7604, 0.2778], ["C", "2i", 0.4381, 0.795, 0.2644], ["C", "2i", 0.4974, 0.7473, 0.7647], ["H", "2i", -0.0058, 0.2814, 0.1213], ["H", "2i", 0.0371, 0.8465, 0.5953], ["H", "2i", 0.0722, 0.4326, 0.8552], ["H", "2i", 0.0618, 0.636, 0.3931], ["H", "2i", 0.095, 0.0968, 0.2857], ["H", "2i", 0.1404, 0.6614, 0.7634], ["H", "2i", 0.1571, 0.7958, 0.1747], ["H", "2i", 0.2149, 0.0622, 0.5978], ["H", "2i", 0.2043, 0.2245, 0.965], ["H", "2i", 0.2597, 0.2853, 0.707], ["H", "2i", 0.2866, 0.8366, 0.4177], ["H", "2i", 0.3336, 0.0285, 0.9263], ["H", "2i", 0.3669, 0.5059, 0.5791], ["H", "2i", 0.4002, 0.4619, 0.2777], ["H", "2i", 0.4268, 0.6991, 0.1379], ["H", "2i", 0.4632, 0.9199, 0.2546], ["P", "2i", 0.2714, 0.1102, 0.0536], ["O", "2i", 0.1299, 0.3542, 0.4083], ["O", "2i", 0.2056, 0.585, 0.2431], ["O", "2i", 0.3661, 0.8101, 0.7154], ["O", "2i", 0.4141, 0.208, 0.5741], ["N", "2i", 0.487, 0.5837, 0.6902]], "relaxed_in": "r²SCAN+rVV10", "starting_structure": "a measured one from the Crystallography Open Database"}, "values": {"refractive_index_at_long_wavelengths": 1.62, "electronic_permittivity": 2.63, "refractive_index_at_589_nm": 1.64, "refractive_index_at_589_nm_by_polarisation": {"at 14° from c": 1.58, "at 36° from b": 1.66, "at 36° from a": 1.69}, "birefringence_at_long_wavelengths": 0.098, "birefringence_at_589_nm": 0.106, "abbe_number": 46, "onset_of_direct_absorption_at_1_per_μm_eV": 5.76, "onset_above_band_gap_eV": 0.09, "onset_of_direct_absorption_at_10_per_μm_eV": 5.84, "direct_absorption_at_589_nm_per_μm": 0, "efficiency_of_an_ideal_solar_cell_0.5_μm_thick_by_direct_absorption_percent": 0.0}, "ground_state": {"method": "r²SCAN+rVV10", "program": "dft", "energy_above_hull_meV_per_atom": 304, "magnetic_order": "none"}, "notes_on_the_results": {"notes": ["Every transition is moved up by 1.11 eV, which makes the least direct gap 5.76 eV, as in HSE06. The band gap in HSE06 is 5.67 eV, and without phonons nothing is absorbed between the two.", "The transition across r²SCAN+rVV10's least direct gap, at a point near k = (0.11, −0.17, 0.07), is weak: its Kane energy 2|p|²/m is 0.23 eV, as a mean over polarisations. The first transition at that point whose mean Kane energy is 1 eV or more lies 0.98 eV higher. But absorption is strong just above that gap, so the transition across the least direct gap doesn't describe the edge.", "Some polarisation reaches 1 per μm at 5.76 eV, and at 6.30 eV all of them do, a spread of 0.54 eV. The first polarisation lies at 45° from a and the last at 25° from c, 80° apart.", "Up to 13 eV, the mean ε₂, smoothed by 0.1 eV, has peaks of 0.69 at 5.9 eV, 2.1 at 7.0 eV and 1.8 at 8.0 eV.", "The remaining notes are on the crystal's structure and ground state.", "Its volume ends 6% smaller than in the measured structure from which it began. The calculation leaves out thermal and zero-point expansion."]}, "run_times": {"this_property": ["HSE06 single point with band energies (58 atoms, 18 k-points, bands at 8 k-points): 20 s on 32 vCPUs (AMD EPYC).", "r²SCAN+rVV10 single point with independent-particle optics (58 atoms, 36 k-points, 208 bands, k·p interpolation between the k-points): 31 s on 16 vCPUs (AMD EPYC).", "r²SCAN+rVV10 single point with independent-particle optics (58 atoms, 36 k-points, 1 k-point for the optics, 90 empty bands): 36 s on 16 vCPUs (AMD EPYC).", "Together these used 29 vCPU-minutes."]}}